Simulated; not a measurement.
{"formula": "CdO", "space_group": "P6_3mc", "property": "effective masses", "method": {"name": "r²SCAN without spin–orbit coupling or phonons, as the bare bands' conductivity masses, averaged over each edge's carriers at 300 K", "program": "The DFT code and BoltzTraP2 26.3.1"}, "notes": ["A carrier's mass is the harmonic mean over directions.", "The distance to the next band is the least at one k-point, among the states within 0.1 eV of the edge.", "A density-of-states mass gives the effective density of states at 300 K, and can lie under the conductivity mass where a band isn't parabolic.", "The remaining notes are on the crystal's structure and ground state.", "The gap of an oxide of Zn, Cd, In or tetravalent Sn in r²SCAN is often half the real one."], "caution": "Some of these results are doubtful; see the notes after them.", "values": {"electron_mass_mₑ": 0.076, "electron_masses_by_direction_mₑ": {"in the ab plane": 0.067, "along c": 0.1}, "electron_density_of_states_mass_mₑ": 0.066, "effective_density_of_conduction_states_at_300_K_per_cm3": 4.2e+17, "conduction_bottom_at": "Γ", "distance_to_the_next_conduction_band_eV": 4.25, "hole_mass_mₑ": 1.6, "hole_masses_by_direction_mₑ": {"in the ab plane": 1.3, "along c": 2.7}, "hole_density_of_states_mass_mₑ": 2.6, "effective_density_of_valence_states_at_300_K_per_cm3": 1e+20, "valence_top_at": "Γ", "distance_to_the_next_valence_band_eV": 0.0}, "measured": ["Measured on CdO (Fm-3m): electron mass 0.2 m_e (300 K).", "Measured on CdO (Fm-3m): electron mass 0.3 m_e.", "Measured on CdO (Fm-3m): electron mass 0.14 m_e."], "structure": {"cell": {"a": 3.652, "c": 5.626}, "sites": [["Cd", "2b", "1/3", "2/3", 0], ["O", "2b", "1/3", "2/3", 0.3947]], "relaxed_in": "r²SCAN", "starting_structure": "a calculated one from the Open Quantum Materials Database"}, "ground_state": {"method": "r²SCAN", "program": "dft", "energy_above_hull_meV_per_atom": 78, "magnetic_order": "none"}, "notes_on_the_results": {"notes": ["Two bands meet at the valence top.", "The gap of these bands, 0.18 eV, is well under HSE06's with spin–orbit coupling, 1.09, so a light band's mass is probably too light.", "The remaining notes are on the crystal's structure and ground state.", "The crystal's relaxation began in space group Cmc2_1 with 4 atoms in the primitive cell, and ended within 0.03 Å of the higher symmetry of space group P6_3mc.", "Started from a learned potential's guess instead, DFT relaxes the crystal into another form, with space group P6_3/mmc and 15.32 Å³ per atom, which is 30 meV per atom lower.", "The crystal lies 78 meV per atom above another structure of this formula, a measured one (COD 9006671) in space group Fm-3m."], "on_the_method": {"known_error": "These bands' gap is far from HSE06's, which our tests don't cover, and a light band's mass can then be off by a factor of two or more."}}, "run_times": {"this_property": ["r²SCAN single point with band energies, 5 runs (4 atoms, 384 k-points): from 9 s (bands at 69 k-points) to 13 s (bands at 154 k-points) on 4 vCPUs (AMD EPYC), summing to 54 s.", "BoltzTraP2, band interpolation and Boltzmann transport (4 atoms, 5 bands, 341 irreducible k-points): 10 s on 4 vCPUs (AMD EPYC).", "Together these used 4.3 vCPU-minutes."]}}